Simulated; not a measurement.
{"formula": "Cs2Hg3I8·H2O", "space_group": "Cm", "property": "spin–orbit splittings at the band edges", "method": {"name": "r²SCAN with spin–orbit coupling", "program": "dft", "known_error": "In our tests on 11 semiconductors with no atom heavier than tellurium, r²SCAN's split-off energies were typically 5% under the measured ones (in Carrier and Wei, arXiv:cond-mat/0403409), while its gaps are usually too narrow, and its spin splittings have had only one test against measurement (Sakano et al., arXiv:1205.3005)."}, "notes": ["The bands, and so the gap, were made self-consistent with spin–orbit coupling, with no atom moved.", "Coordinates of k are in the reciprocal axes of the conventional cell.", "The remaining notes are on the crystal's structure and ground state.", "The gap of a halide in r²SCAN+rVV10 is typically 25 to 35% too narrow, by our tests.", "With spin–orbit coupling a gap in r²SCAN+rVV10 is usually too narrow, so it needn't be nearer the real one than the gap without."], "caution": "Some of these results are doubtful; see the notes after them.", "values": {"r²SCAN_gap_without_the_coupling_eV": 2.02, "r²SCAN_gap_with_the_coupling_eV": 1.73, "valence_top_at": "Γ", "conduction_bottom_at": "near k = (0, 0.08, 0)", "valence_spin_splitting_meV": 0, "valence_spin_splitting_coefficient_α_eV_Å": 0.06, "conduction_spin_splitting_meV": 15, "conduction_spin_splitting_coefficient_α_eV_Å": 0.31}, "structure": {"cell": {"a": 7.401, "b": 21.71, "c": 7.627, "beta": 107.65}, "sites": [["Cs", "4b", 0, 0.1235, 0], ["Hg", "2a", 0.2378, 0, 0.5642], ["Hg", "4b", 0.3556, 0.1955, 0.6394], ["O", "2a", 0.8173, 0, 0.8069], ["H", "2a", 0.6923, 0, 0.8232], ["H", "2a", 0.7929, 0, 0.6747], ["I", "2a", 0.3709, 0, 0.9392], ["I", "2a", 0.8806, 0, 0.3261], ["I", "4b", 0.0091, 0.3045, 1.0119], ["I", "4b", 0.4544, 0.0976, 0.444], ["I", "4b", 0.4495, 0.3103, 0.4946]], "relaxed_in": "r²SCAN+rVV10", "starting_structure": "a measured one from the Crystallography Open Database"}, "ground_state": {"method": "r²SCAN+rVV10", "program": "dft", "energy_above_hull_meV_per_atom": 0, "magnetic_order": "none"}, "notes_on_the_results": {"notes": ["Without the coupling, the valence edge at Γ has three levels within 200 meV. With it, the second pair of levels there lies 154 meV lower than the first, and the third 434 meV lower. The closest fit to one threefold level has a split-off energy of 322 meV. That doesn't count as a value, since without the coupling another level lies only 127 meV beyond them, and may be among those pairs.", "Without the coupling, the conduction edge isn't a threefold level that lies clear of the other bands, so it gets no split-off energy.", "Spins at the valence edge: the band's two branches lie within 1 meV of each other. Near Γ they part by 2αk, with a linear coefficient α of 0.06 eV Å roughly across [3 0 −1] and next to nothing along it. The spins keep mostly to one axis, along [1 0 2]. Their component along it makes up 99% of their squared length, with each direction of k weighted by its splitting squared. But the spin–orbit field that splits the branches keeps less to one axis than the spins do, since they follow it more fully along some axes than along others. The field's share, which is the largest α² over the sum of α² along α's three principal axes, is 53%, and counts as the overall share. Rashba's pattern makes up 39% of the spins' squared length, with the same weights.", "Spins at the conduction edge: the band's two branches lie 15 meV apart. The edge lies 0.024 Å⁻¹ from Γ, where time reversal makes them meet, and 2.7 meV lower than the band there. Near Γ they part by 2αk, with a linear coefficient α of 0.31 eV Å along [0 1 0], 0.12 roughly along [1 0 0], and next to nothing at right angles to both. The spins mix Rashba's pattern with Dresselhaus's. Their component along any one axis makes up at most 87% of their squared length, with each direction of k weighted by its splitting squared. Rashba's pattern makes up 77% of the spins' squared length, with the same weights."]}, "run_times": {"this_property": ["r²SCAN single point (16 atoms, 20 k-points): 25 s on 4 vCPUs (AMD EPYC).", "r²SCAN single point (16 atoms, 75 k-points): 23 s on 16 vCPUs (AMD EPYC).", "r²SCAN single point with band energies (16 atoms, 20 k-points, bands at 64 k-points): 30 s on 16 vCPUs (AMD EPYC).", "r²SCAN single point with band energies (16 atoms, 20 k-points, bands at 15 k-points): 39 s on 4 vCPUs (AMD EPYC).", "r²SCAN+SOC single point with band energies (16 atoms, 20 k-points, with a search for the band edges over many further k-points): 2.2 min on 16 vCPUs (AMD EPYC).", "Together these used 54 vCPU-minutes."]}}